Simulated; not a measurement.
{"formula": "CaCu2GeSe4", "space_group": "I-42m", "property": "effective masses", "method": {"name": "r²SCAN without spin–orbit coupling or phonons, as the bare bands' conductivity masses, averaged over each edge's carriers at 300 K", "program": "The DFT code and BoltzTraP2 26.3.1"}, "notes": ["A carrier's mass is the harmonic mean over directions.", "The distance to the next band is the least at one k-point, among the states within 0.1 eV of the edge.", "Coordinates of k are in the reciprocal axes of the conventional cell.", "The remaining notes are on the crystal's structure and ground state.", "r²SCAN puts Cu's and Ag's filled d levels too high, so such a compound's gap is typically 0.6 to 1.1 eV too narrow, and can close."], "caution": "Some of these results are doubtful; see the notes after them.", "structure": {"cell": {"a": 6.147, "c": 10.146}, "sites": [["Ca", "2a", 0, 0, 0], ["Cu", "4d", 0, 0.5, 0.25], ["Ge", "2b", 0, 0, 0.5], ["Se", "8i", 0.2169, 0.2169, 0.3574]], "relaxed_in": "r²SCAN", "starting_structure": "a calculated one from the Alexandria database"}, "values": {"electron_mass_mₑ": 0.2, "electron_masses_by_direction_mₑ": {"in the ab plane": 0.23, "along c": 0.17}, "electron_density_of_states_mass_mₑ": 0.19, "effective_density_of_conduction_states_at_300_K_per_cm3": 2.1e+18, "conduction_bottom_at": "Γ", "distance_to_the_next_conduction_band_eV": 1.07, "hole_mass_mₑ": 0.86, "hole_masses_by_direction_mₑ": {"in the ab plane": 1.0, "along c": 0.65}, "hole_density_of_states_mass_mₑ": 1.4, "effective_density_of_valence_states_at_300_K_per_cm3": 4.2e+19, "valence_top_at": "zone-boundary point k = (0.5, 0.5, 0)", "distance_to_the_next_valence_band_eV": 0.15}, "ground_state": {"method": "r²SCAN", "program": "dft", "energy_above_hull_meV_per_atom": 85, "magnetic_order": "none"}, "notes_on_the_results": {"notes": ["The gap of these bands, 0.98 eV, is well under HSE06's with spin–orbit coupling, 1.77, so a light band's mass is probably too light."], "on_the_method": {"known_error": "These bands' gap is far from HSE06's, which our tests don't cover, and a light band's mass can then be off by a factor of two or more."}}, "run_times": {"this_property": ["r²SCAN single point with band energies, 2 runs (8 atoms, 75 k-points): 14 s (bands at 34 k-points) and 16 s (bands at 39 k-points) on 4 vCPUs (AMD EPYC).", "r²SCAN single point with band energies, 4 runs (8 atoms, 75 k-points): from 15 s (bands at 175 k-points) to 22 s (bands at 320 k-points) on 16 vCPUs (AMD EPYC), summing to 70 s.", "BoltzTraP2, band interpolation and Boltzmann transport (8 atoms, 4 bands, 461 irreducible k-points): 12 s on 4 vCPUs (AMD EPYC).", "Together these used 21 vCPU-minutes."]}}